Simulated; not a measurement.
{"material": "amorphous Hf₅₅Al₃₇Ti₈ oxide", "family": "amorphous high-κ oxides", "design": {"base": "Hf", "second": "Al", "second_percent": 37, "third": "Ti", "third_percent": 8, "fourth": null, "fourth_percent": 0, "nitrogen": 0}, "nominal_atomic_percent": {"Al": 13.14, "Hf": 19.54, "O": 64.48, "Ti": 2.84}, "method": "One cell of this glass, which learned potentials quenched from the melt and DFT then relaxed. One cell's values scatter about the glass's. Springs kept the hot anions from pairing. So fast a quench leaves more disorder than a real glass has, and the composition may really crystallise or unmix. VASP then calculated the cells in r²SCAN+rVV10 at one k-point, without spin. A cell counts as relaxed if no force is over 0.15 eV/Å. A learned potential proposes how the ions follow a strain or a field, and directions in which it slides are pinned. That can leave one cell's modulus a fifth too high. The moduli are Voigt's averages, an upper bound. Neighbours are counted within 1.32 times the cation's usual distance to its three nearest anions, and their means are over the cations. The mean bond length averages each kind of bond's median. The formation energy is from the elements' crystals and molecules, whose runs had their own cutoff and k-meshes, with no correction. The electrons' responses are plain r²SCAN's. The spectrum is of independent electrons on a finer mesh, with the empty bands raised by HSE06's shift. Tauc's line is fitted where α is 30,000 to 200,000 per cm, and no gap is given where it ends well below the cells' lowest transitions. The index is at 633 nm, from ε∞ in a finite field, with that spectrum's dispersion.", "check_against_measurements": {"summary": "Against measurements on dense films and bulk glasses of oxides and oxynitrides, this method's mean error, and its root-mean-square error in a change, were: density 1% low and 5% (45 cases); Young's modulus 18% low and 21% (29 cases); index 1% high and 3% (34 cases); dielectric constant κ 3% low and 37% (76 cases); Tauc gap 13% low and 23% (31 cases, and 1 with no value). Over amorphous materials of all sorts, they were 1% high and 2% for 50 bond lengths, and 1% high and 13% for 53 coordination numbers. No formation energy or thermal conductivity was compared.", "properties": {"density": {"bar": "met", "least_change_taken_as_resolved": "12%"}, "Young's modulus": {"bar": "missed, with an error in a change of 21% (23% among films), against a bar of 11% and 64% for predicting no change", "least_change_taken_as_resolved": "26%"}, "refractive index": {"bar": "missed, with an error in a change of 4.1% among films, against a bar of 3.5% and 19% for predicting no change", "least_change_taken_as_resolved": "7%"}, "dielectric constant κ": {"bar": "missed, with an error in a change of 37% (45% among films), against a bar of 15% and 90% for predicting no change", "least_change_taken_as_resolved": "57%"}, "Tauc gap": {"bar": "missed, with an error in a change of 23%, against a bar of 9% and 39% for predicting no change", "least_change_taken_as_resolved": "26%"}, "mean bond length": {"bar": "missed, with an error in a change of 2.7% among films, against a bar of 2% and 22% for predicting no change", "least_change_taken_as_resolved": "4%"}, "mean coordination number": {"bar": "missed, with an error in a change of 13% (15% among films), against a bar of 10% and 69% for predicting no change", "least_change_taken_as_resolved": "17%"}}}, "atoms_in_the_cell": {"Al": 12, "Hf": 19, "O": 62, "Ti": 3}, "density_g_per_cm3": 6.94, "youngs_modulus_gpa": 138.818, "mean_coordination": 5.559, "mean_bond_length_angstrom": 1.999, "formation_energy_ev_per_atom": -3.51, "static_dielectric_constant": 15.069, "refractive_index": 1.96, "tauc_gap_ev": 4.391, "bulk_modulus_gpa": 140.881, "shear_modulus_gpa": 51.961, "electronic_dielectric_constant": 3.741, "hse06_gap_between_levels_at_gamma_ev": 4.66, "failures": [], "structure_from_the_learned_potential": {"cubic_cell_side_angstrom": 10.521, "positions_angstrom": {"Al": [[6.556, 1.213, 1.898], [0.395, 7.305, 4.431], [0.024, 6.474, 10.114], [1.5, 8.678, 8.617], [3.397, 2.289, 0.844], [4.735, 4.768, 2.035], [9.559, 4.644, 3.86], [1.315, 9.969, 0.582], [2.529, 3.506, 7.204], [5.076, 6.683, 3.761], [5.521, 0.262, 10.157], [2.754, 7.846, 6.177]], "Hf": [[3.47, 4.891, 9.58], [7.707, 6.649, 5.625], [8.705, 3.436, 10.135], [4.823, 7.801, 9.079], [10.346, 9.921, 5.832], [2.509, 7.299, 1.507], [7.169, 5.877, 8.874], [8.267, 8.948, 0.224], [9.418, 2.375, 6.508], [1.716, 2.185, 4.157], [0.109, 5.737, 7.294], [7.209, 9.381, 3.895], [5.877, 2.645, 7.721], [7.867, 6.224, 1.808], [1.051, 4.08, 1.565], [7.257, 9.775, 7.309], [0.977, 1.737, 9.394], [6.742, 3.721, 4.786], [2.655, 5.298, 4.318]], "O": [[0.429, 1.283, 5.49], [6.233, 10.518, 5.553], [4.077, 3.407, 8.161], [7.896, 2.266, 1.133], [3.058, 5.324, 2.279], [4.859, 4.758, 3.868], [6.066, 2.262, 3.357], [6.297, 7.641, 4.526], [3.776, 6.69, 10.513], [0.9, 10.269, 9.218], [7.796, 8.228, 2.342], [1.189, 9.002, 6.837], [8.886, 0.409, 6.758], [9.601, 4.899, 2.075], [4.464, 9.483, 9.94], [10.387, 2.646, 0.617], [1.811, 2.037, 7.716], [3.14, 7.987, 7.918], [9.838, 5.019, 9.318], [7.161, 3.727, 8.773], [7.419, 2.596, 6.427], [0.844, 4.14, 3.71], [6.833, 7.5, 10.131], [6.251, 8.033, 7.567], [0.412, 7.269, 8.61], [0.227, 1.553, 2.951], [9.587, 2.297, 8.644], [1.401, 6.73, 3.187], [7.58, 5.072, 0.209], [2.138, 9.394, 2.151], [1.427, 6.618, 5.796], [10.406, 8.912, 4.187], [6.92, 10.397, 0.641], [9.357, 7.24, 0.584], [4.077, 7.841, 2.769], [8.605, 6.345, 7.439], [8.28, 8.748, 5.692], [8.386, 9.407, 8.876], [5.109, 2.549, 5.765], [2.054, 5.024, 8.036], [5.437, 10.227, 3.152], [9.99, 10.237, 0.94], [8.803, 3.242, 4.592], [3.831, 6.654, 5.189], [9.665, 6.157, 4.97], [6.574, 5.137, 6.208], [4.514, 3.861, 0.581], [5.205, 5.722, 8.716], [6.061, 0.786, 8.496], [1.64, 8.328, 10.485], [2.209, 3.349, 10.33], [2.998, 9.069, 4.93], [5.854, 6.111, 2.098], [2.565, 2.806, 2.361], [4.978, 1.404, 0.863], [1.35, 5.764, 0.488], [7.712, 5.374, 3.787], [2.63, 3.593, 5.443], [0.082, 3.951, 6.555], [8.047, 0.485, 2.973], [3.348, 0.954, 4.132], [2.246, 0.952, 0.401]], "Ti": [[3.52, 9.55, 3.342], [9.423, 1.206, 1.881], [5.147, 1.163, 4.583]]}}, "structure_relaxed_by_dft": {"cubic_cell_side_angstrom": 10.509, "positions_angstrom": {"Al": [[6.537, 1.198, 1.925], [0.405, 7.297, 4.417], [0.018, 6.455, 10.087], [1.513, 8.662, 8.59], [3.383, 2.288, 0.859], [4.73, 4.755, 2.035], [9.548, 4.648, 3.881], [1.317, 9.957, 0.57], [2.519, 3.5, 7.206], [5.08, 6.689, 3.749], [5.514, 0.262, 10.158], [2.769, 7.83, 6.156]], "Hf": [[3.451, 4.885, 9.579], [7.688, 6.67, 5.646], [8.684, 3.43, 10.12], [4.84, 7.775, 9.076], [10.296, 9.88, 5.822], [2.503, 7.296, 1.498], [7.153, 5.842, 8.819], [8.247, 8.926, 0.231], [9.395, 2.356, 6.493], [1.709, 2.191, 4.177], [0.12, 5.725, 7.268], [7.208, 9.372, 3.889], [5.854, 2.63, 7.72], [7.867, 6.21, 1.807], [1.045, 4.078, 1.583], [7.23, 9.776, 7.314], [0.954, 1.74, 9.392], [6.728, 3.734, 4.804], [2.671, 5.288, 4.312]], "O": [[0.403, 1.251, 5.451], [6.209, 10.498, 5.547], [4.057, 3.397, 8.167], [7.872, 2.253, 1.128], [3.055, 5.316, 2.263], [4.852, 4.752, 3.872], [6.076, 2.271, 3.372], [6.292, 7.65, 4.524], [3.782, 6.683, 10.501], [0.92, 10.256, 9.184], [7.776, 8.214, 2.333], [1.183, 8.954, 6.793], [8.851, 0.407, 6.755], [9.591, 4.894, 2.093], [4.469, 9.466, 9.923], [10.363, 2.661, 0.603], [1.79, 2.032, 7.705], [3.157, 7.984, 7.899], [9.834, 4.996, 9.301], [7.132, 3.716, 8.765], [7.398, 2.597, 6.436], [0.842, 4.152, 3.735], [6.824, 7.488, 10.104], [6.291, 7.974, 7.538], [0.423, 7.255, 8.588], [0.217, 1.631, 2.924], [9.557, 2.294, 8.624], [1.404, 6.72, 3.169], [7.589, 5.079, 0.189], [2.142, 9.383, 2.142], [1.452, 6.588, 5.763], [10.389, 8.901, 4.154], [6.907, 10.378, 0.658], [9.349, 7.229, 0.581], [4.087, 7.838, 2.753], [8.618, 6.34, 7.435], [8.284, 8.754, 5.684], [8.358, 9.411, 8.872], [5.095, 2.56, 5.769], [2.044, 5.017, 8.03], [5.454, 10.248, 3.125], [9.985, 10.231, 0.929], [8.783, 3.244, 4.598], [3.853, 6.652, 5.184], [9.663, 6.163, 4.987], [6.573, 5.144, 6.248], [4.49, 3.85, 0.585], [5.183, 5.708, 8.7], [6.057, 0.774, 8.491], [1.639, 8.316, 10.462], [2.189, 3.341, 10.328], [3.043, 9.056, 4.915], [5.857, 6.095, 2.096], [2.565, 2.813, 2.385], [4.964, 1.402, 0.876], [1.346, 5.754, 0.484], [7.702, 5.382, 3.81], [2.631, 3.59, 5.449], [0.078, 3.932, 6.547], [8.052, 0.486, 2.979], [3.34, 0.956, 4.127], [2.239, 0.955, 0.414]], "Ti": [[3.532, 9.548, 3.318], [9.411, 1.216, 1.867], [5.132, 1.172, 4.592]]}}, "run_times": ["melt and quench on the learned potential PET-MAD-S 1.6 (with VASP's single points, to correct its pressure), 6 runs (96 to 104 atoms): 3,521 to 10,667 s each on 4 vCPUs (AMD EPYC, Intel Xeon).", "r²SCAN+rVV10 relaxation in VASP, 6 runs (96 to 104 atoms): 242 to 838 s each on 16 vCPUs (AMD EPYC, Intel Xeon).", "r²SCAN response to a field in VASP, 4 runs (96 to 104 atoms): 726 to 2,524 s each on 16 vCPUs (AMD EPYC, Intel Xeon).", "r²SCAN+rVV10 force constants in VASP, 4 runs (96 to 104 atoms): 687 to 1,705 s each on 16 vCPUs (AMD EPYC).", "r²SCAN+rVV10 elastic constants in VASP, 6 runs (96 to 104 atoms): 834 to 2,038 s each on 16 vCPUs (AMD EPYC, Intel Xeon).", "HSE06 levels in VASP, 4 runs (96 to 104 atoms): 218 to 270 s each on 16 vCPUs (AMD EPYC).", "r²SCAN optical spectrum in VASP, 4 runs (96 to 104 atoms): 570 to 811 s each on 16 vCPUs (AMD EPYC, Intel Xeon)."]}